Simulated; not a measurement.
{"step": "Mo(CH2CHCH2)(CO)* → Mo(CH2CHCH2)* + CO*", "face": "Mo(110)", "about": "Part of a network of reactions for the thermal atomic layer deposition of Mo on itself. The slab was cut from the crystal at rev-vdW-DF2's lattice (a = 3.149 Å), and is 6.7 Å thick, with its lowest 50% of atoms held. In rev-vdW-DF2's tests of this slab with Cl, CO and an adatom, a finer k-mesh than the energies' moved an energy of adsorption by up to 0.03 eV (1.5%), a wider cell (where the site was the same) by 0.02 eV (0.8%), and more held layers by 0.02 eV (0.9%), where the percentages are of those energies' mean size. ", "method": "Plane-wave PAW DFT in our DFT code. rev-vdW-DF2 made the structures and vibrations, from starts that learned potentials proposed, and r²SCAN+rVV10, optB88-vdW and RPBE are single points on those structures. optB88-vdW is close kin to rev-vdW-DF2, so their agreement shows little, and RPBE has no dispersion, so it binds large fragments too weakly. A star marks what is adsorbed. Each fragment is alone in its cell on a clean face, where a film that grows is crowded and rough. Energies are electronic, with no zero-point energy unless they say so. The slab is Mo64, with its lowest 32 atoms held, in a cell of 1.12 nm² by 22.5 Å, with a dipole correction. Its k-mesh is 2×2 shifted for structures and 3×3 for energies, which are extrapolated from a Gaussian smearing of 0.2 eV. Each energy had a search for lower electronic states. rev-vdW-DF2's also tested for a magnet, and the other methods have spin only where it found one. Wavenumbers are with the slab held still, so by the reduced mass the stretch of a bond to one of its atoms is too low, by up to about half where that atom is much the lighter. Reactants and products are each at their lowest found, and apart, from runs that aren't among those timed here. Atoms count as bonded within 1.22 times the sum of their covalent radii plus 0.1 Å, and hollows of different stacking aren't told apart.", "search": "The learned potential PET-MAD began 18 scans and 40 guesses with the bonds half made, and refined the lowest, which it also tried at 24 other places. Another learned potential climbed from 32 copies of the lowest tops. DFT tried 4 of the lowest paths, and a lower one may exist. Moves between sites and conformers are taken to be faster than the step. One calculator jumped between all these structures, which is the likely cause of any warning on its trajectory's energy.", "known_errors": ["Against 15 barriers of small molecules on Ru, Rh, Ir and NiAl, derived from measurements (three are those of functionals that match molecular beams, one of them RPBE), the mean absolute error was 0.41 eV (46% of the mean size) in rev-vdW-DF2, 0.50 (55%) in r²SCAN+rVV10, 0.35 (39%) in optB88-vdW and 0.16 (18%) in RPBE. On average rev-vdW-DF2 put the 7 from the gas 0.56 eV (77%) too low, the 5 splittings on the surface 0.29 eV (31%) too low and the 3 recombinations 0.28 eV (22%) too high. In rev-vdW-DF2, 29 differences between them of over 0.2 eV (0.87 on average) were 58% off, and 86% had the right sign. So rev-vdW-DF2 missed our pass mark (0.2 eV and 25%, with differences under 50% off and 85% right in sign). RPBE met it. Trends between faces are barely tested. No measured case had a halogen, a precursor or a large ligand, or was on Mo or a silicide.", "In all 26 whole reactions that were checked against tabulated enthalpies (of metal halides, carbonyls and RuO₄), all four methods put the way from the gaseous precursor to the film too far uphill, by a mean 1.6 to 1.9 eV a molecule (47% to 57% of the mean size). Their spread doesn't show this error, and how it's shared among the steps is unknown.", "A random 162 steps were searched again on PET-MAD alone, about three times as hard and from another seed. In rev-vdW-DF2 its top was over 0.1 eV lower (about 14% of a typical barrier) in 24, and that much higher in 11. Only 10 of the lower ones were converged saddles that lead to the products, and those were at most 0.5 eV lower.", "As a test of the program alone, VASP made r²SCAN+rVV10 single points on the same structures for 1099 steps of smaller fragments without spin. Its barriers differed from our DFT code's by a mean 0.004 eV (0.6% of their mean size), and by at most 0.03."], "outcome": "The top is a saddle that was converged on DFT's forces, with a negative curvature along its mode. DFT relaxations from its two sides gave the structures before and after it. Those could stop at 0.05 eV/Å, so either may be a shelf and no true minimum.", "top_above_the_reactants_eV": {"rev-vdW-DF2": 0.98, "r²SCAN+rVV10": 1.06, "optB88-vdW": 0.95, "RPBE": 0.95, "range": "0.11 eV, 11% of their mean size (0.11 eV without RPBE)"}, "reaction_energy_eV": {"rev-vdW-DF2": 0.57, "r²SCAN+rVV10": 0.6, "optB88-vdW": 0.59, "RPBE": 0.66, "range": "0.09 eV, 15% of their mean size (0.03 eV without RPBE)", "signs": "agree"}, "rates": {"about": "By transition-state theory, at kT/h over the highest in free energy of the top and the two sides, with no tunnelling, diffusion or count of equivalent paths. Where two fragments meet, a constant is per site, and is to be multiplied by both coverages. The adsorbate's atoms vibrate harmonically on a rigid slab, with imaginary modes and those under 50 cm⁻¹ raised to that, which understates the entropy of what is loosely bound.", "°C": [200, 300, 400], "forward": {"rev-vdW-DF2_zero_point_change_to_the_top_eV": -0.01, "rev-vdW-DF2_prefactor_over_the_top_at_300_°C_per_s": "1.8e+13", "log10_rate_constant_per_s": {"rev-vdW-DF2": [2.9, 4.8, 6.1], "r²SCAN+rVV10": [2.1, 4.0, 5.5], "optB88-vdW": [3.2, 5.0, 6.3], "RPBE": [3.3, 5.1, 6.3], "range": [1.2, 1.1, 0.8], "range_without_RPBE": [1.1, 1.0, 0.8]}}, "backward": {"rev-vdW-DF2_zero_point_change_to_the_top_eV": 0.01, "rev-vdW-DF2_prefactor_over_the_top_at_300_°C_per_s": "4.1e+12", "log10_rate_constant_per_s": {"rev-vdW-DF2": [8.1, 8.9, 9.5], "r²SCAN+rVV10": [7.5, 8.4, 9.1], "optB88-vdW": [8.7, 9.4, 9.9], "RPBE": [9.4, 10.0, 10.4], "range": [1.9, 1.6, 1.3], "range_without_RPBE": [1.2, 1.0, 0.8]}}}, "in_rev-vdW-DF2": {"apart": {"Mo(CH2CHCH2)(CO)*": "Mo to 4 Mo; C to 1 Mo; C to 3 Mo (×2); H to 1 Mo (×2); O to 1 Mo", "Mo(CH2CHCH2)*": "Mo to 4 Mo; C to 3 Mo; H to 1 Mo; C to 1 Mo; C to 2 Mo", "CO*": "C to 2 Mo; O to 1 Mo"}, "along_the_path": {"before": {"eV_against_the_top_on_the_structures_mesh": -0.78, "parting_Mo1–C10_Å": 2.11, "bonded": "Mo to 4 Mo; C to 1 Mo; C to 3 Mo (×2); H to 1 Mo; C to 2 Mo; O to 1 Mo"}, "top": {"eV_against_the_top_on_the_structures_mesh": 0.0, "parting_Mo1–C10_Å": 2.81, "bonded": "Mo to 4 Mo; C to 1 Mo; C to 3 Mo; H to 1 Mo (×2); C to 2 Mo (×2)"}, "after": {"eV_against_the_top_on_the_structures_mesh": -0.09, "parting_Mo1–C10_Å": 3.25, "bonded": "Mo to 4 Mo; C to 1 Mo; C to 3 Mo (×2); H to 1 Mo; C to 2 Mo; O to 1 Mo"}}, "at_the_top": {"bonds_to_the_slab_Å": {"Mo1–Mo(s)": [2.42, 2.44, 2.53, 3.21], "C2–Mo(s)": [2.31], "C5–Mo(s)": [2.35, 2.38, 2.63], "H6–Mo(s)": [2.06], "C7–Mo(s)": [2.22, 2.49], "H8–Mo(s)": [2.16], "C10–Mo(s)": [2.02, 2.47]}, "own_bonds_Å": {"Mo1–C2": 2.42, "C2–C5": 1.48, "C5–H6": 1.15, "C5–C7": 1.49, "C10–O11": 1.19}, "bader_charge_e": -1.42, "bader_charges_e": {"Mo1": 0.22, "C2": -0.33, "C5": -0.31, "C7": -0.36, "C10": 0.43, "O11": -1.12}, "work_function_eV": {"clean": 4.84, "with_it": 4.29}, "d_band_centre_of_the_bonded_atoms_when_clean_eV": -0.21, "largest_move_of_a_slab_atom_Å": 0.27, "wavenumbers_cm-1": "44i 80 102 116 142 183 218 238 316 325 346 385 387 421 485 514 635 817 906 940 1007 1031 1077 1177 1227 1338 1367 1731 2407 2599 2887 2967 2993", "structure_Å": "Mo1 0.00 0.00 1.87; C2 1.92 -1.31 2.53; H3 2.13 -0.41 3.14; H4 1.38 -2.08 3.10; C5 3.14 -1.82 1.88; H6 4.02 -1.10 2.03; C7 3.60 -3.24 1.94; H8 4.71 -3.29 2.16; H9 3.12 -3.90 2.68; C10 0.61 2.75 1.81; O11 0.56 3.32 2.85; Mo(s) 1.61 -1.09 0.25; Mo(s) 0.67 1.59 0.15; Mo(s) -1.20 -1.01 0.03; Mo(s) -2.12 1.56 0.03; Mo(s) 2.51 -3.60 0.05; Mo(s) 4.33 -0.98 0.00; Mo(s) 5.19 -3.65 0.08; Mo(s) -0.30 4.14 -0.01"}}, "run_times": ["a search for a fragment's poses with the learned potential PET-MAD (75 atoms): 554 s on 16 vCPUs (AMD EPYC).", "a search for a step's saddles with the learned potential PET-MAD (75 atoms): 1,207 s on 16 vCPUs (AMD EPYC).", "rev-vdW-DF2 search for a saddle and its ends in our DFT code, with the learned potential PET-MAD choosing the steps, 2 runs (75 atoms): 736 to 1,351 s each on 16 vCPUs (AMD EPYC).", "rev-vdW-DF2 relaxation of a slab in our DFT code (64 atoms): 29 s on 16 vCPUs (AMD EPYC).", "rev-vdW-DF2 single point on a slab in our DFT code, with a search for lower electronic states, 3 runs (64 to 75 atoms): 19 to 428 s each on 16 vCPUs (AMD EPYC).", "r²SCAN+rVV10 single point on a slab in our DFT code, with a search for lower electronic states, 2 runs (64 to 75 atoms): 123 to 218 s each on 16 vCPUs (AMD EPYC).", "optB88-vdW single point on a slab in our DFT code, with a search for lower electronic states, 2 runs (64 to 75 atoms): 37 to 64 s each on 16 vCPUs (AMD EPYC).", "RPBE single point on a slab in our DFT code, with a search for lower electronic states, 2 runs (64 to 75 atoms): 32 to 63 s each on 16 vCPUs (AMD EPYC).", "searches for saddles and their ends with a learned potential, and not DFT (75 atoms): 21 s on one shared H100.", "rev-vdW-DF2 force constants of an adsorbate by finite differences in our DFT code, 2 runs (75 atoms): 579 to 583 s each on 16 vCPUs (AMD EPYC)."]}